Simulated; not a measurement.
{"formula": "NaSeO2Cl", "space_group": "P2_1/m", "property": "band gap", "method": {"name": "HSE06, without phonons or spin–orbit coupling, but for the values that name the coupling", "program": "dft", "known_error": "In our tests on 150 semiconductors to which it gave 1 to 4 eV, HSE06 missed the measured gap by 0.3 eV on average, and was up to about 1 eV too narrow in ionic ones."}, "notes": ["HSE06's band edges were sought on its k-mesh, at points where the ground state's bands lie at or near their edges, and where its own levels pointed to a narrower gap. So a place that symmetry doesn't fix is usually taken from those bands, and is only rough.", "Coordinates of k are in the reciprocal axes of the conventional cell."], "values": {"band_gap_eV": 3.53, "gap_type": "indirect", "valence_top_at": "Γ", "conduction_bottom_at": "near k = (0.5, 0.36, −0.5)", "least_direct_gap_eV": 3.66, "least_direct_gap_at": "near k = (0.01, 0.35, 0.49)", "band_gap_with_spin_orbit_eV": 3.51}, "structure": {"cell": {"a": 6.024, "b": 3.979, "c": 7.307, "beta": 104.05}, "sites": [["Na", "2e", 0.2294, 0.25, 0.4652], ["Se", "2e", 0.1333, 0.25, 0.8978], ["Cl", "2e", 0.5624, 0.25, 0.276], ["O", "2e", 0.927, 0.25, 0.046], ["O", "2e", 0.9709, 0.25, 0.6841]], "relaxed_in": "r²SCAN", "starting_structure": "a calculated one from the Alexandria database"}, "ground_state": {"method": "r²SCAN", "program": "dft", "energy_above_hull_meV_per_atom": 63, "band_gap_eV": 2.69, "magnetic_order": "none"}, "notes_on_the_results": {"notes": ["The gap with spin–orbit coupling is HSE06's, less the 0.02 eV that the coupling takes from the gap in r²SCAN on this structure."]}, "run_times": {"this_property": ["HSE06 single point with band energies (10 atoms, 64 k-points, bands at 3 k-points): 26 s on 16 vCPUs (Intel Xeon).", "r²SCAN+SOC single point with band energies (10 atoms, 60 k-points, with a search for the band edges over many further k-points): 10 s on 16 vCPUs (Intel Xeon).", "Together these used 9.6 vCPU-minutes.", "Of these, the runs added for a study of the band edges with spin–orbit coupling (methods run: r²SCAN+SOC) used 2.7 vCPU-minutes.", "A calculation may also rest on runs that weren't added for it."]}}